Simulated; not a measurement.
{"formula": "Sc2CoAl8", "space_group": "P4/mmm", "property": "orbital make-up of the electronic states", "method": {"name": "r²SCAN, with Löwdin's projections of the states", "program": "our DFT code", "known_error": "In our tests on 61 crystals, our DFT code and VASP agreed within 0.05 eV on a centre and 1 point on a share nine times in ten, but another choice of orbitals often changes a share by 10 to 60% of itself, and typically moves a centre by 0.1 eV, or by 0.3 for an early metal's d and 0.7 for a metal's p."}, "notes": ["Our DFT code projects the states on free atoms' orbitals, made orthogonal by Löwdin's method, and our own script averages over energy, so counts and shares are approximate.", "A shell's centre is the mean energy of the middle 80% of its filled states, over all its element's atoms, and its marks are the means around their 10% and 90% points. Its count includes its share of the bonds, so a formally empty shell has one too.", "Energies are from the Fermi level, and states are counted down to −12 eV, or −17 for Sc 3d and Al 3p. A shell may have gaps between its marks, so its centre is a mean and needn't be a level. Weight in a distant band can pull a mark far out, and the centre too.", "Densities of states are of both spins, and are converged to about 5%, except beside narrow peaks and in dips. Those at the Fermi level are averaged over about 0.1 eV, so beside a steep edge they take in its tail.", "The rest of the states lies in shells that aren't named, such as most elements' outer s, or in no orbital, as between the atoms. Most metals' empty p shells aren't projected on, so their neighbours' counts and shares take in part of that weight.", "The d shell of Sc is wide enough to take in part of the neighbours' states, so its weight in the filled states and at the Fermi level can be too high."], "values": {"filled_shells": {"Sc 3d": {"electrons_per_atom": 2.2, "centre_eV": -2.16, "lower_mark_eV": -5.3, "upper_mark_eV": -0.5}, "Co 3d": {"electrons_per_atom": 8.1, "centre_eV": -1.99, "lower_mark_eV": -3.4, "upper_mark_eV": -0.9}, "Al 3p": {"electrons_per_atom": 2.2, "centre_eV": -3.64, "lower_mark_eV": -7.6, "upper_mark_eV": -1.0}}, "states_at_the_fermi_level_per_eV_per_atom": 0.32, "mean_states_per_eV_per_atom_in_ranges_from_the_fermi_level": {"−1.5 to 0 eV": 0.45, "−0.3 to 0 eV": 0.3, "0 to 0.3 eV": 0.32, "0 to 1.5 eV": 0.41}, "shares_at_the_fermi_level_percent": {"Al 3p": 44, "Sc 3d": 29, "Co 3d": 17, "the rest": 10}, "states_at_the_fermi_level_per_eV_per_atom_of_its_element": {"Sc 3d": 0.51, "Co 3d": 0.58, "Al 3p": 0.19}}, "structure": {"cell": {"a": 4.094, "c": 10.736}, "sites": [["Sc", "2g", 0, 0, 0.3089], ["Co", "1a", 0, 0, 0], ["Al", "2e", 0, 0.5, 0.5], ["Al", "2h", 0.5, 0.5, 0.3081], ["Al", "4i", 0, 0.5, 0.1205]], "relaxed_in": "r²SCAN", "starting_structure": "a calculated one from the Alexandria database"}, "ground_state": {"method": "r²SCAN", "program": "our DFT code", "energy_above_hull_meV_per_atom": 0, "magnetic_order": "none"}, "notes_on_the_results": {"notes": ["Within 1.5 eV of the Fermi level the density of states, per eV and atom and averaged over about 0.1 eV, is highest (0.75) at the lower end of that range. Within 1.5 eV of the Fermi level it is lowest (0.29) at −0.25 eV."]}, "run_times": {"this_property": ["Our DFT code, r²SCAN single point with density of states (11 atoms, 324 k-points, 1,536-point k-mesh for the density of states): 16 s on 16 vCPUs (AMD EPYC)."]}}